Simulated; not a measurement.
{"material": "amorphous Hf₀.₇Nd₀.₃O₁.₃₅N₀.₃₄ on 4H-SiC", "family": "amorphous insulators on GaN and silicon carbide", "design": {"channel": "4H-SiC", "host": "Hf", "guest": "Nd", "share": 0.3, "nitrogen": 0.2}, "what": "one periodic stack of amorphous Hf₀.₇Nd₀.₃O₁.₃₅N₀.₃₄ and 4H-SiC(0001), with two interfaces", "formula": "Hf24Nd10C120H24N14O54Si120", "method": "Quenched from the melt with the learned potential PET-MAD, and partly relaxed in r²SCAN (our DFT code) with the channel's inner planes held. The barriers use this stack's line-up, HSE06 edges for the channel, and dielectric-dependent PBE0 edges for the vibrating glass. The channel is two mirrored halves, whose backs are capped with hydrogen and face each other across a gap.", "check_against_measurements": {"summary": "Barriers for holes were compared with 18 photoemission values from three groups, mostly of simple oxides on GaN. A change of insulator within one group's values was 0.63 eV off, against 1.03 eV for predicting no change, but among the metal oxides alone it was hardly better than predicting no change. Barriers for electrons failed the same check (1.6 eV off, no better than no change), and oxynitrides, the interface's own dipole and the other properties are unchecked.", "properties": {"barrier for holes": {"bar": "missed, with an error in a change of 0.63 eV, where 0.5 was allowed and predicting no change gives 1.03", "least_change_taken_as_resolved": "0.65 eV"}}, "failed": {"barrier for electrons": "an error in a change of 1.63 eV, against a bar of 0.50 and 1.60 for predicting no change"}}, "known_limit": "Against 12 measured cases on GaN and SiC, ten of this method's conduction edges were within about 0.8 eV, as often high as low. MgO's was about 3 eV too low, and that of an oxide of Al and Ti 1.5 eV too high. So a change in the barrier for electrons between insulators was no better than predicting none. Where our DFT code holds a lanthanide's 4f shell in the core, it uses pslibrary's PAW files with an added f projector. That projector was set by agreement with VASP, so a repeat in VASP isn't wholly independent.", "caveats": ["The learned potential treated Nd as La. DFT has Nd with its 4f shell in the core, so the edges leave out any 4f levels.", "By our own rule, a cell is partly crystallised if its cations' strongest Bragg peak is over half a perfect crystal's. Glassy ones have 0.15 to 0.4 of it, and some lie between.", "The hybrid's gaps of these glasses can miss those of real films by about 2 eV either way. Silica's is 9.9 eV against a measured 8.9 (Afanas'ev and Stesmans, 2000), and MgO's barriers on GaN are 2.3 eV for holes and 0.1 for electrons, against a measured 1.2 and 2.8 (Supardan and colleagues, 2019)."], "against_photoemission": "This very pair wasn't compared. In the check's HfO₂ on 4H-SiC, the insulator's conduction edge over the channel's valence edge is 0.23 eV above one group's measured value, and the barrier for holes is 0.57 eV above one group's measured value. Nitrogen moves the valence edge, and this design may miss by another amount.", "quench_ps": 13.8, "partly_crystallised": false, "strongest_bragg_peak_of_the_cations": 0.252, "barriers_ev": {"electrons": -0.028, "holes": 1.529}, "r2scan_gap_at_one_k_point_ev": 2.509, "largest_force_left_ev_angstrom": 0.664, "structure_from_learned_potential": {"lattice_angstrom": [[9.228, 5.328, 0.0], [-9.228, 5.328, 0.0], [0.0, 0.0, 44.341]], "sites_fractional": [["Si", 0.9987, 0.5021, 0.6194], ["Si", 0.1606, 0.8311, 0.6193], ["Si", 0.9946, 0.0009, 0.6183], ["Si", 0.16, 0.3331, 0.6166], ["Si", 0.3291, 0.664, 0.6174], ["Si", 0.3308, 0.1735, 0.6189], ["Si", 0.5026, 0.5036, 0.6173], ["Si", 0.6661, 0.8328, 0.6178], ["Si", 0.4981, 0.001, 0.6184], ["Si", 0.6649, 0.3343, 0.6188], ["Si", 0.8328, 0.6665, 0.618], ["Si", 0.8287, 0.1653, 0.6177], ["C", 0.1639, 0.6676, 0.6039], ["C", 0.3299, 0.0017, 0.606], ["C", 0.1621, 0.166, 0.6038], ["C", 0.3317, 0.4987, 0.6033], ["C", 0.4989, 0.834, 0.6046], ["C", 0.4992, 0.3344, 0.6039], ["C", 0.6682, 0.6691, 0.6035], ["C", 0.8301, 0.9997, 0.6034], ["C", 0.6632, 0.167, 0.604], ["C", 0.8316, 0.5, 0.6044], ["C", 0.9974, 0.8348, 0.6044], ["C", 0.9947, 0.3341, 0.6041], ["Si", 0.1658, 0.6668, 0.5615], ["Si", 0.3326, 0.0003, 0.5621], ["Si", 0.1659, 0.1663, 0.5613], ["Si", 0.333, 0.4996, 0.5611], ["Si", 0.5, 0.8337, 0.5615], ["Si", 0.4998, 0.3332, 0.5614], ["Si", 0.6672, 0.6673, 0.5611], ["Si", 0.8328, 0.9998, 0.5611], ["Si", 0.6659, 0.1667, 0.5614], ["Si", 0.833, 0.4999, 0.5616], ["Si", 0.9996, 0.8335, 0.5615], ["Si", 0.9989, 0.3338, 0.5614], ["C", 0.1667, 0.5, 0.5472], ["C", 0.3333, 0.8333, 0.5472], ["C", 0.1667, 1.0, 0.5472], ["C", 0.3333, 0.3333, 0.5472], ["C", 0.5, 0.6667, 0.5472], ["C", 0.5, 0.1667, 0.5472], ["C", 0.6667, 0.5, 0.5472], ["C", 0.8333, 0.8333, 0.5472], ["C", 0.6667, 1.0, 0.5472], ["C", 0.8333, 0.3333, 0.5472], ["C", 0.0, 0.6667, 0.5472], ["C", 0.0, 0.1667, 0.5472], ["Si", 0.1667, 0.5, 0.5045], ["Si", 0.3333, 0.8333, 0.5045], ["Si", 0.1667, 1.0, 0.5045], ["Si", 0.3333, 0.3333, 0.5045], ["Si", 0.5, 0.6667, 0.5045], ["Si", 0.5, 0.1667, 0.5045], ["Si", 0.6667, 0.5, 0.5045], ["Si", 0.8333, 0.8333, 0.5045], ["Si", 0.6667, 1.0, 0.5045], ["Si", 0.8333, 0.3333, 0.5045], ["Si", 0.0, 0.6667, 0.5045], ["Si", 0.0, 0.1667, 0.5045], ["C", 0.1667, 0.6667, 0.4902], ["C", 0.3333, 0.0, 0.4902], ["C", 0.1667, 0.1667, 0.4902], ["C", 0.3333, 0.5, 0.4902], ["C", 0.5, 0.8333, 0.4902], ["C", 0.5, 0.3333, 0.4902], ["C", 0.6667, 0.6667, 0.4902], ["C", 0.8333, 0.0, 0.4902], ["C", 0.6667, 0.1667, 0.4902], ["C", 0.8333, 0.5, 0.4902], ["C", 0.0, 0.8333, 0.4902], ["C", 0.0, 0.3333, 0.4902], ["Si", 0.1667, 0.6667, 0.4477], ["Si", 0.3333, 0.0, 0.4477], ["Si", 0.1667, 0.1667, 0.4477], ["Si", 0.3333, 0.5, 0.4477], ["Si", 0.5, 0.8333, 0.4477], ["Si", 0.5, 0.3333, 0.4477], ["Si", 0.6667, 0.6667, 0.4477], ["Si", 0.8333, 0.0, 0.4477], ["Si", 0.6667, 0.1667, 0.4477], ["Si", 0.8333, 0.5, 0.4477], ["Si", 0.0, 0.8333, 0.4477], ["Si", 0.0, 0.3333, 0.4477], ["C", 1.0, 0.5, 0.4336], ["C", 0.1667, 0.8333, 0.4336], ["C", 0.0, 0.0, 0.4336], ["C", 0.1667, 0.3333, 0.4336], ["C", 0.3333, 0.6667, 0.4336], ["C", 0.3333, 0.1667, 0.4336], ["C", 0.5, 0.5, 0.4336], ["C", 0.6667, 0.8333, 0.4336], ["C", 0.5, 1.0, 0.4336], ["C", 0.6667, 0.3333, 0.4336], ["C", 0.8333, 0.6667, 0.4336], ["C", 0.8333, 0.1667, 0.4336], ["Si", 1.0, 0.5, 0.3909], ["Si", 0.1667, 0.8333, 0.3909], ["Si", 0.0, 0.0, 0.3909], ["Si", 0.1667, 0.3333, 0.3909], ["Si", 0.3333, 0.6667, 0.3909], ["Si", 0.3333, 0.1667, 0.3909], ["Si", 0.5, 0.5, 0.3909], ["Si", 0.6667, 0.8333, 0.3909], ["Si", 0.5, 1.0, 0.3909], ["Si", 0.6667, 0.3333, 0.3909], ["Si", 0.8333, 0.6667, 0.3909], ["Si", 0.8333, 0.1667, 0.3909], ["C", 0.1667, 0.6667, 0.3767], ["C", 0.3333, 0.0, 0.3767], ["C", 0.1667, 0.1667, 0.3767], ["C", 0.3333, 0.5, 0.3767], ["C", 0.5, 0.8333, 0.3767], ["C", 0.5, 0.3333, 0.3767], ["C", 0.6667, 0.6667, 0.3767], ["C", 0.8333, 0.0, 0.3767], ["C", 0.6667, 0.1667, 0.3767], ["C", 0.8333, 0.5, 0.3767], ["C", 0.0, 0.8333, 0.3767], ["C", 0.0, 0.3333, 0.3767], ["H", 0.1667, 0.6667, 0.3525], ["H", 0.3333, 0.0, 0.3525], ["H", 0.1667, 0.1667, 0.3525], ["H", 0.3333, 0.5, 0.3525], ["H", 0.5, 0.8333, 0.3525], ["H", 0.5, 0.3333, 0.3525], ["H", 0.6667, 0.6667, 0.3525], ["H", 0.8333, 0.0, 0.3525], ["H", 0.6667, 0.1667, 0.3525], ["H", 0.8333, 0.5, 0.3525], ["H", 0.0, 0.8333, 0.3525], ["H", 0.0, 0.3333, 0.3525], ["Si", 0.9937, 0.499, 0.9992], ["Si", 0.1716, 0.8361, 0.998], ["Si", 0.0044, 0.0069, 0.0012], ["Si", 0.1665, 0.3396, 0.9999], ["Si", 0.3429, 0.6687, 0.0006], ["Si", 0.3332, 0.1648, 0.9997], ["Si", 0.4962, 0.4928, 0.0014], ["Si", 0.6682, 0.8314, 0.0011], ["Si", 0.5032, 0.0003, 0.9982], ["Si", 0.6669, 0.3356, 0.9997], ["Si", 0.8359, 0.6705, 0.0012], ["Si", 0.8336, 0.1658, 0.999], ["C", 0.1684, 0.6654, 0.0119], ["C", 0.3362, 0.9998, 0.0136], ["C", 0.1701, 0.1727, 0.0141], ["C", 0.3343, 0.5004, 0.0152], ["C", 0.5042, 0.8364, 0.0146], ["C", 0.4993, 0.3297, 0.0145], ["C", 0.6656, 0.6638, 0.0142], ["C", 0.834, 0.0002, 0.0142], ["C", 0.6679, 0.1681, 0.013], ["C", 0.8327, 0.5024, 0.0146], ["C", 0.004, 0.8368, 0.0139], ["C", 0.9973, 0.3341, 0.0134], ["Si", 0.1669, 0.6665, 0.0559], ["Si", 0.334, 0.9999, 0.0563], ["Si", 0.1676, 0.168, 0.0567], ["Si", 0.3332, 0.4999, 0.0572], ["Si", 0.5006, 0.8343, 0.0569], ["Si", 0.4997, 0.3322, 0.0569], ["Si", 0.6664, 0.6661, 0.057], ["Si", 0.8333, 0.0002, 0.0569], ["Si", 0.6666, 0.1668, 0.0562], ["Si", 0.8333, 0.5003, 0.057], ["Si", 0.0012, 0.834, 0.0566], ["Si", 0.9992, 0.3335, 0.0564], ["C", 0.1667, 0.5, 0.0709], ["C", 0.3333, 0.8333, 0.0709], ["C", 0.1667, 1.0, 0.0709], ["C", 0.3333, 0.3333, 0.0709], ["C", 0.5, 0.6667, 0.0709], ["C", 0.5, 0.1667, 0.0709], ["C", 0.6667, 0.5, 0.0709], ["C", 0.8333, 0.8333, 0.0709], ["C", 0.6667, 1.0, 0.0709], ["C", 0.8333, 0.3333, 0.0709], ["C", 0.0, 0.6667, 0.0709], ["C", 0.0, 0.1667, 0.0709], ["Si", 0.1667, 0.5, 0.1136], ["Si", 0.3333, 0.8333, 0.1136], ["Si", 0.1667, 1.0, 0.1136], ["Si", 0.3333, 0.3333, 0.1136], ["Si", 0.5, 0.6667, 0.1136], ["Si", 0.5, 0.1667, 0.1136], ["Si", 0.6667, 0.5, 0.1136], ["Si", 0.8333, 0.8333, 0.1136], ["Si", 0.6667, 1.0, 0.1136], ["Si", 0.8333, 0.3333, 0.1136], ["Si", 0.0, 0.6667, 0.1136], ["Si", 0.0, 0.1667, 0.1136], ["C", 0.1667, 0.6667, 0.1278], ["C", 0.3333, 0.0, 0.1278], ["C", 0.1667, 0.1667, 0.1278], ["C", 0.3333, 0.5, 0.1278], ["C", 0.5, 0.8333, 0.1278], ["C", 0.5, 0.3333, 0.1278], ["C", 0.6667, 0.6667, 0.1278], ["C", 0.8333, 0.0, 0.1278], ["C", 0.6667, 0.1667, 0.1278], ["C", 0.8333, 0.5, 0.1278], ["C", 0.0, 0.8333, 0.1278], ["C", 0.0, 0.3333, 0.1278], ["Si", 0.1667, 0.6667, 0.1704], ["Si", 0.3333, 0.0, 0.1704], ["Si", 0.1667, 0.1667, 0.1704], ["Si", 0.3333, 0.5, 0.1704], ["Si", 0.5, 0.8333, 0.1704], ["Si", 0.5, 0.3333, 0.1704], ["Si", 0.6667, 0.6667, 0.1704], ["Si", 0.8333, 0.0, 0.1704], ["Si", 0.6667, 0.1667, 0.1704], ["Si", 0.8333, 0.5, 0.1704], ["Si", 0.0, 0.8333, 0.1704], ["Si", 0.0, 0.3333, 0.1704], ["C", 1.0, 0.5, 0.1844], ["C", 0.1667, 0.8333, 0.1844], ["C", 0.0, 0.0, 0.1844], ["C", 0.1667, 0.3333, 0.1844], ["C", 0.3333, 0.6667, 0.1844], ["C", 0.3333, 0.1667, 0.1844], ["C", 0.5, 0.5, 0.1844], ["C", 0.6667, 0.8333, 0.1844], ["C", 0.5, 1.0, 0.1844], ["C", 0.6667, 0.3333, 0.1844], ["C", 0.8333, 0.6667, 0.1844], ["C", 0.8333, 0.1667, 0.1844], ["Si", 1.0, 0.5, 0.2271], ["Si", 0.1667, 0.8333, 0.2271], ["Si", 0.0, 0.0, 0.2271], ["Si", 0.1667, 0.3333, 0.2271], ["Si", 0.3333, 0.6667, 0.2271], ["Si", 0.3333, 0.1667, 0.2271], ["Si", 0.5, 0.5, 0.2271], ["Si", 0.6667, 0.8333, 0.2271], ["Si", 0.5, 1.0, 0.2271], ["Si", 0.6667, 0.3333, 0.2271], ["Si", 0.8333, 0.6667, 0.2271], ["Si", 0.8333, 0.1667, 0.2271], ["C", 0.1667, 0.6667, 0.2414], ["C", 0.3333, 0.0, 0.2414], ["C", 0.1667, 0.1667, 0.2414], ["C", 0.3333, 0.5, 0.2414], ["C", 0.5, 0.8333, 0.2414], ["C", 0.5, 0.3333, 0.2414], ["C", 0.6667, 0.6667, 0.2414], ["C", 0.8333, 0.0, 0.2414], ["C", 0.6667, 0.1667, 0.2414], ["C", 0.8333, 0.5, 0.2414], ["C", 0.0, 0.8333, 0.2414], ["C", 0.0, 0.3333, 0.2414], ["H", 0.1667, 0.6667, 0.2655], ["H", 0.3333, 0.0, 0.2655], ["H", 0.1667, 0.1667, 0.2655], ["H", 0.3333, 0.5, 0.2655], ["H", 0.5, 0.8333, 0.2655], ["H", 0.5, 0.3333, 0.2655], ["H", 0.6667, 0.6667, 0.2655], ["H", 0.8333, 0.0, 0.2655], ["H", 0.6667, 0.1667, 0.2655], ["H", 0.8333, 0.5, 0.2655], ["H", 0.0, 0.8333, 0.2655], ["H", 0.0, 0.3333, 0.2655], ["N", 0.4426, 0.1195, 0.7164], ["O", 0.1698, 0.9948, 0.9072], ["Hf", 0.75, 0.0262, 0.8126], ["Hf", 0.6084, 0.1693, 0.6857], ["O", 0.1809, 0.9622, 0.8435], ["Hf", 0.8061, 0.8726, 0.7528], ["O", 0.4832, 0.4777, 0.9646], ["O", 0.4685, 0.1985, 0.9092], ["N", 0.2702, 0.0963, 0.7698], ["N", 0.5282, 0.9496, 0.8227], ["O", 0.7424, 0.1851, 0.7788], ["O", 0.4463, 0.8674, 0.7458], ["O", 0.2724, 0.2693, 0.7141], ["O", 0.6628, 0.3265, 0.6558], ["Nd", 0.4223, 0.7944, 0.6934], ["O", 0.8275, 0.1486, 0.962], ["O", 0.8152, 0.1483, 0.6543], ["N", 0.1676, 0.7988, 0.7152], ["O", 0.3554, 0.5535, 0.7059], ["O", 0.2428, 0.6035, 0.7704], ["Nd", 0.0521, 0.0897, 0.8614], ["Hf", 0.5257, 0.6324, 0.9346], ["O", 0.5907, 0.474, 0.7178], ["Hf", 0.7539, 0.7536, 0.8783], ["Hf", 0.3545, 0.0106, 0.9335], ["O", 0.3456, 0.539, 0.9109], ["N", 0.8464, 0.2514, 0.8346], ["O", 0.643, 0.8527, 0.7802], ["Hf", 0.4275, 0.2782, 0.7438], ["O", 0.8999, 0.9106, 0.9056], ["Hf", 0.117, 0.8013, 0.8763], ["O", 0.3295, 0.1582, 0.9625], ["O", 0.6182, 0.3592, 0.7719], ["O", 0.3604, 0.6282, 0.8219], ["O", 0.8356, 0.6648, 0.6558], ["Hf", 0.1288, 0.1794, 0.7799], ["Hf", 0.8596, 0.2649, 0.7403], ["O", 0.6744, 0.8294, 0.656], ["O", 0.6649, 0.8213, 0.9634], ["O", 0.9102, 0.5226, 0.7963], ["Nd", 0.1613, 0.0175, 0.6906], ["O", 0.3073, 0.843, 0.9004], ["Hf", 0.5606, 0.3615, 0.883], ["Hf", 0.7672, 0.5274, 0.7435], ["O", 0.9485, 0.0047, 0.7191], ["N", 0.7359, 0.1098, 0.7104], ["Hf", 0.8178, 0.0039, 0.6848], ["O", 0.7975, 0.9523, 0.8504], ["Hf", 0.4261, 0.7885, 0.7882], ["Nd", 0.0081, 0.7873, 0.8042], ["Nd", 0.2463, 0.2767, 0.9265], ["O", 0.0259, 0.2552, 0.8921], ["Hf", 0.8008, 0.5075, 0.9339], ["Hf", 0.0071, 0.8665, 0.9383], ["Hf", 0.8418, 0.2479, 0.8804], ["O", 0.9171, 0.7521, 0.8546], ["Nd", 0.1093, 0.4796, 0.815], ["N", 0.3549, 0.3938, 0.771], ["Hf", 0.9971, 0.6427, 0.6886], ["N", 0.0526, 0.2955, 0.7555], ["O", 0.843, 0.6814, 0.9632], ["N", 0.9311, 0.9983, 0.7894], ["O", 0.9898, 0.6825, 0.912], ["O", 0.1532, 0.3315, 0.6535], ["O", 0.3675, 0.3243, 0.8698], ["N", 0.5108, 0.9959, 0.9589], ["O", 0.0006, 0.5149, 0.656], ["O", 0.1644, 0.2718, 0.8209], ["Hf", 0.252, 0.461, 0.7445], ["O", 0.3241, 0.1949, 0.6558], ["O", 0.9719, 0.4999, 0.9618], ["O", 0.6757, 0.3573, 0.9631], ["O", 0.166, 0.3577, 0.9632], ["O", 0.6729, 0.8066, 0.7115], ["O", 0.3704, 0.6703, 0.9639], ["O", 0.3253, 0.6581, 0.6535], ["O", 0.5845, 0.6504, 0.8516], ["O", 0.8565, 0.6926, 0.7113], ["O", 0.5951, 0.3244, 0.8379], ["O", 0.7846, 0.3889, 0.8959], ["Hf", 0.6762, 0.9927, 0.9371], ["Nd", 0.4394, 0.4561, 0.8217], ["N", 0.1782, 0.8455, 0.9593], ["O", 0.6774, 0.0779, 0.897], ["N", 0.5169, 0.5133, 0.6556], ["Hf", 0.3278, 0.3929, 0.6768], ["Hf", 0.7456, 0.3349, 0.8075], ["Hf", 0.307, 0.9386, 0.7453], ["O", 0.1427, 0.6627, 0.852], ["O", 0.5013, 0.0039, 0.6565], ["O", 0.6109, 0.8072, 0.906], ["N", 0.6564, 0.5589, 0.9086], ["Hf", 0.6745, 0.6464, 0.6848], ["O", 0.9815, 0.0031, 0.6559], ["O", 0.2658, 0.8522, 0.7906], ["O", 0.8151, 0.7042, 0.7699], ["Nd", 0.1819, 0.6126, 0.9327], ["Nd", 0.4532, 0.781, 0.8653], ["Nd", 0.3922, 0.0709, 0.8185], ["N", 0.8848, 0.4537, 0.7221], ["O", 0.0123, 0.0186, 0.9643], ["O", 0.1419, 0.8236, 0.6563]]}, "structure_after_r2scan": {"lattice_angstrom": [[9.228, 5.328, 0.0], [-9.228, 5.328, 0.0], [0.0, 0.0, 44.341]], "sites_fractional": [["Si", 0.0013, 0.5017, 0.6183], ["Si", 0.1654, 0.8363, 0.6171], ["Si", 0.9999, 0.0027, 0.6175], ["Si", 0.1634, 0.335, 0.6168], ["Si", 0.3312, 0.6692, 0.6186], ["Si", 0.3335, 0.1743, 0.6187], ["Si", 0.504, 0.5046, 0.6181], ["Si", 0.6666, 0.8351, 0.6176], ["Si", 0.5021, 0.0025, 0.6205], ["Si", 0.667, 0.3339, 0.62], ["Si", 0.8363, 0.6694, 0.6172], ["Si", 0.8328, 0.1665, 0.6192], ["C", 0.1659, 0.6693, 0.6036], ["C", 0.3352, 0.0047, 0.6059], ["C", 0.1659, 0.1686, 0.6036], ["C", 0.334, 0.5024, 0.6042], ["C", 0.5002, 0.8361, 0.6047], ["C", 0.5023, 0.3361, 0.6045], ["C", 0.6696, 0.6703, 0.6039], ["C", 0.8332, 0.0015, 0.6039], ["C", 0.6668, 0.1679, 0.6052], ["C", 0.833, 0.5004, 0.6047], ["C", 0.9999, 0.8364, 0.6033], ["C", 0.9973, 0.3341, 0.6041], ["Si", 0.1664, 0.6669, 0.5613], ["Si", 0.3342, 0.0011, 0.562], ["Si", 0.1665, 0.1667, 0.5612], ["Si", 0.3336, 0.5005, 0.5615], ["Si", 0.5001, 0.8342, 0.5618], ["Si", 0.5005, 0.3335, 0.5617], ["Si", 0.6671, 0.6672, 0.5612], ["Si", 0.8332, 0.0003, 0.5613], ["Si", 0.6665, 0.1667, 0.5621], ["Si", 0.8329, 0.4995, 0.5617], ["Si", 0.9997, 0.8337, 0.561], ["Si", 0.9989, 0.3332, 0.5614], ["C", 0.1667, 0.5, 0.5472], ["C", 0.3333, 0.8333, 0.5472], ["C", 0.1667, 1.0, 0.5472], ["C", 0.3333, 0.3333, 0.5472], ["C", 0.5, 0.6667, 0.5472], ["C", 0.5, 0.1667, 0.5472], ["C", 0.6667, 0.5, 0.5472], ["C", 0.8333, 0.8333, 0.5472], ["C", 0.6667, 1.0, 0.5472], ["C", 0.8333, 0.3333, 0.5472], ["C", 0.0, 0.6667, 0.5472], ["C", 0.0, 0.1667, 0.5472], ["Si", 0.1667, 0.5, 0.5045], ["Si", 0.3333, 0.8333, 0.5045], ["Si", 0.1667, 1.0, 0.5045], ["Si", 0.3333, 0.3333, 0.5045], ["Si", 0.5, 0.6667, 0.5045], ["Si", 0.5, 0.1667, 0.5045], ["Si", 0.6667, 0.5, 0.5045], ["Si", 0.8333, 0.8333, 0.5045], ["Si", 0.6667, 1.0, 0.5045], ["Si", 0.8333, 0.3333, 0.5045], ["Si", 0.0, 0.6667, 0.5045], ["Si", 0.0, 0.1667, 0.5045], ["C", 0.1667, 0.6667, 0.4902], ["C", 0.3333, 0.0, 0.4902], ["C", 0.1667, 0.1667, 0.4902], ["C", 0.3333, 0.5, 0.4902], ["C", 0.5, 0.8333, 0.4902], ["C", 0.5, 0.3333, 0.4902], ["C", 0.6667, 0.6667, 0.4902], ["C", 0.8333, 0.0, 0.4902], ["C", 0.6667, 0.1667, 0.4902], ["C", 0.8333, 0.5, 0.4902], ["C", 0.0, 0.8333, 0.4902], ["C", 0.0, 0.3333, 0.4902], ["Si", 0.1667, 0.6667, 0.4477], ["Si", 0.3333, 0.0, 0.4477], ["Si", 0.1667, 0.1667, 0.4477], ["Si", 0.3333, 0.5, 0.4477], ["Si", 0.5, 0.8333, 0.4477], ["Si", 0.5, 0.3333, 0.4477], ["Si", 0.6667, 0.6667, 0.4477], ["Si", 0.8333, 0.0, 0.4477], ["Si", 0.6667, 0.1667, 0.4477], ["Si", 0.8333, 0.5, 0.4477], ["Si", 0.0, 0.8333, 0.4477], ["Si", 0.0, 0.3333, 0.4477], ["C", 1.0, 0.5, 0.4336], ["C", 0.1667, 0.8333, 0.4336], ["C", 0.0, 0.0, 0.4336], ["C", 0.1667, 0.3333, 0.4336], ["C", 0.3333, 0.6667, 0.4336], ["C", 0.3333, 0.1667, 0.4336], ["C", 0.5, 0.5, 0.4336], ["C", 0.6667, 0.8333, 0.4336], ["C", 0.5, 1.0, 0.4336], ["C", 0.6667, 0.3333, 0.4336], ["C", 0.8333, 0.6667, 0.4336], ["C", 0.8333, 0.1667, 0.4336], ["Si", 1.0, 0.5, 0.3909], ["Si", 0.1667, 0.8333, 0.3909], ["Si", 0.0, 0.0, 0.3909], ["Si", 0.1667, 0.3333, 0.3909], ["Si", 0.3333, 0.6667, 0.3909], ["Si", 0.3333, 0.1667, 0.3909], ["Si", 0.5, 0.5, 0.3909], ["Si", 0.6667, 0.8333, 0.3909], ["Si", 0.5, 1.0, 0.3909], ["Si", 0.6667, 0.3333, 0.3909], ["Si", 0.8333, 0.6667, 0.3909], ["Si", 0.8333, 0.1667, 0.3909], ["C", 0.1667, 0.6667, 0.3767], ["C", 0.3333, 0.0, 0.3767], ["C", 0.1667, 0.1667, 0.3767], ["C", 0.3333, 0.5, 0.3767], ["C", 0.5, 0.8333, 0.3767], ["C", 0.5, 0.3333, 0.3767], ["C", 0.6667, 0.6667, 0.3767], ["C", 0.8333, 0.0, 0.3767], ["C", 0.6667, 0.1667, 0.3767], ["C", 0.8333, 0.5, 0.3767], ["C", 0.0, 0.8333, 0.3767], ["C", 0.0, 0.3333, 0.3767], ["H", 0.1667, 0.6667, 0.3525], ["H", 0.3333, 0.0, 0.3525], ["H", 0.1667, 0.1667, 0.3525], ["H", 0.3333, 0.5, 0.3525], ["H", 0.5, 0.8333, 0.3525], ["H", 0.5, 0.3333, 0.3525], ["H", 0.6667, 0.6667, 0.3525], ["H", 0.8333, 0.0, 0.3525], ["H", 0.6667, 0.1667, 0.3525], ["H", 0.8333, 0.5, 0.3525], ["H", 0.0, 0.8333, 0.3525], ["H", 0.0, 0.3333, 0.3525], ["Si", 0.993, 0.4958, 0.9994], ["Si", 0.1711, 0.8336, 0.9978], ["Si", 0.0026, 0.0036, 0.0007], ["Si", 0.1658, 0.3379, 0.9994], ["Si", 0.3439, 0.6669, 0.0008], ["Si", 0.3334, 0.1636, 0.9992], ["Si", 0.4954, 0.491, 0.0011], ["Si", 0.6677, 0.8296, 0.0009], ["Si", 0.5027, 0.9986, 0.998], ["Si", 0.6664, 0.3336, 0.9999], ["Si", 0.8351, 0.6681, 0.0008], ["Si", 0.8325, 0.1635, 0.9992], ["C", 0.1686, 0.6634, 0.0118], ["C", 0.3356, 0.9985, 0.0133], ["C", 0.1692, 0.1703, 0.0134], ["C", 0.334, 0.4982, 0.0152], ["C", 0.5044, 0.8353, 0.0146], ["C", 0.4988, 0.3284, 0.0144], ["C", 0.6652, 0.6622, 0.0138], ["C", 0.8335, 0.9981, 0.0142], ["C", 0.6674, 0.1665, 0.0131], ["C", 0.8325, 0.5009, 0.0146], ["C", 0.0032, 0.8346, 0.0136], ["C", 0.9968, 0.3316, 0.0135], ["Si", 0.1669, 0.666, 0.0559], ["Si", 0.334, 0.9998, 0.0561], ["Si", 0.1675, 0.1677, 0.0564], ["Si", 0.3331, 0.4993, 0.0571], ["Si", 0.5008, 0.8342, 0.0569], ["Si", 0.4994, 0.3318, 0.0568], ["Si", 0.6662, 0.6657, 0.0568], ["Si", 0.8331, 0.9997, 0.0568], ["Si", 0.6664, 0.1664, 0.0561], ["Si", 0.8332, 0.5001, 0.0569], ["Si", 0.001, 0.8336, 0.0565], ["Si", 0.9991, 0.3329, 0.0564], ["C", 0.1667, 0.5, 0.0709], ["C", 0.3333, 0.8333, 0.0709], ["C", 0.1667, 1.0, 0.0709], ["C", 0.3333, 0.3333, 0.0709], ["C", 0.5, 0.6667, 0.0709], ["C", 0.5, 0.1667, 0.0709], ["C", 0.6667, 0.5, 0.0709], ["C", 0.8333, 0.8333, 0.0709], ["C", 0.6667, 1.0, 0.0709], ["C", 0.8333, 0.3333, 0.0709], ["C", 0.0, 0.6667, 0.0709], ["C", 0.0, 0.1667, 0.0709], ["Si", 0.1667, 0.5, 0.1136], ["Si", 0.3333, 0.8333, 0.1136], ["Si", 0.1667, 1.0, 0.1136], ["Si", 0.3333, 0.3333, 0.1136], ["Si", 0.5, 0.6667, 0.1136], ["Si", 0.5, 0.1667, 0.1136], ["Si", 0.6667, 0.5, 0.1136], ["Si", 0.8333, 0.8333, 0.1136], ["Si", 0.6667, 1.0, 0.1136], ["Si", 0.8333, 0.3333, 0.1136], ["Si", 0.0, 0.6667, 0.1136], ["Si", 0.0, 0.1667, 0.1136], ["C", 0.1667, 0.6667, 0.1278], ["C", 0.3333, 0.0, 0.1278], ["C", 0.1667, 0.1667, 0.1278], ["C", 0.3333, 0.5, 0.1278], ["C", 0.5, 0.8333, 0.1278], ["C", 0.5, 0.3333, 0.1278], ["C", 0.6667, 0.6667, 0.1278], ["C", 0.8333, 0.0, 0.1278], ["C", 0.6667, 0.1667, 0.1278], ["C", 0.8333, 0.5, 0.1278], ["C", 0.0, 0.8333, 0.1278], ["C", 0.0, 0.3333, 0.1278], ["Si", 0.1667, 0.6667, 0.1704], ["Si", 0.3333, 0.0, 0.1704], ["Si", 0.1667, 0.1667, 0.1704], ["Si", 0.3333, 0.5, 0.1704], ["Si", 0.5, 0.8333, 0.1704], ["Si", 0.5, 0.3333, 0.1704], ["Si", 0.6667, 0.6667, 0.1704], ["Si", 0.8333, 0.0, 0.1704], ["Si", 0.6667, 0.1667, 0.1704], ["Si", 0.8333, 0.5, 0.1704], ["Si", 0.0, 0.8333, 0.1704], ["Si", 0.0, 0.3333, 0.1704], ["C", 1.0, 0.5, 0.1844], ["C", 0.1667, 0.8333, 0.1844], ["C", 0.0, 0.0, 0.1844], ["C", 0.1667, 0.3333, 0.1844], ["C", 0.3333, 0.6667, 0.1844], ["C", 0.3333, 0.1667, 0.1844], ["C", 0.5, 0.5, 0.1844], ["C", 0.6667, 0.8333, 0.1844], ["C", 0.5, 1.0, 0.1844], ["C", 0.6667, 0.3333, 0.1844], ["C", 0.8333, 0.6667, 0.1844], ["C", 0.8333, 0.1667, 0.1844], ["Si", 1.0, 0.5, 0.2271], ["Si", 0.1667, 0.8333, 0.2271], ["Si", 0.0, 0.0, 0.2271], ["Si", 0.1667, 0.3333, 0.2271], ["Si", 0.3333, 0.6667, 0.2271], ["Si", 0.3333, 0.1667, 0.2271], ["Si", 0.5, 0.5, 0.2271], ["Si", 0.6667, 0.8333, 0.2271], ["Si", 0.5, 1.0, 0.2271], ["Si", 0.6667, 0.3333, 0.2271], ["Si", 0.8333, 0.6667, 0.2271], ["Si", 0.8333, 0.1667, 0.2271], ["C", 0.1667, 0.6667, 0.2414], ["C", 0.3333, 0.0, 0.2414], ["C", 0.1667, 0.1667, 0.2414], ["C", 0.3333, 0.5, 0.2414], ["C", 0.5, 0.8333, 0.2414], ["C", 0.5, 0.3333, 0.2414], ["C", 0.6667, 0.6667, 0.2414], ["C", 0.8333, 0.0, 0.2414], ["C", 0.6667, 0.1667, 0.2414], ["C", 0.8333, 0.5, 0.2414], ["C", 0.0, 0.8333, 0.2414], ["C", 0.0, 0.3333, 0.2414], ["H", 0.1667, 0.6667, 0.2655], ["H", 0.3333, 0.0, 0.2655], ["H", 0.1667, 0.1667, 0.2655], ["H", 0.3333, 0.5, 0.2655], ["H", 0.5, 0.8333, 0.2655], ["H", 0.5, 0.3333, 0.2655], ["H", 0.6667, 0.6667, 0.2655], ["H", 0.8333, 0.0, 0.2655], ["H", 0.6667, 0.1667, 0.2655], ["H", 0.8333, 0.5, 0.2655], ["H", 0.0, 0.8333, 0.2655], ["H", 0.0, 0.3333, 0.2655], ["N", 0.4482, 0.109, 0.718], ["O", 0.1739, 0.0122, 0.9095], ["Hf", 0.7307, 0.9912, 0.8154], ["Hf", 0.6314, 0.1751, 0.6897], ["O", 0.1747, 0.9319, 0.8446], ["Hf", 0.8053, 0.8466, 0.753], ["O", 0.482, 0.475, 0.9641], ["O", 0.4807, 0.1834, 0.9078], ["N", 0.2793, 0.078, 0.773], ["N", 0.5152, 0.9053, 0.8258], ["O", 0.7071, 0.1395, 0.783], ["O", 0.4353, 0.8301, 0.7455], ["O", 0.2699, 0.2565, 0.7152], ["O", 0.6657, 0.3263, 0.6573], ["Nd", 0.4686, 0.7884, 0.6934], ["O", 0.8234, 0.1434, 0.9622], ["O", 0.8277, 0.1506, 0.6563], ["N", 0.168, 0.8089, 0.7143], ["O", 0.339, 0.5368, 0.7069], ["O", 0.2255, 0.5718, 0.7702], ["Nd", 0.0591, 0.0683, 0.8651], ["Hf", 0.5278, 0.6319, 0.9344], ["O", 0.5922, 0.4452, 0.7208], ["Hf", 0.7484, 0.7356, 0.8754], ["Hf", 0.3519, 0.0053, 0.9328], ["O", 0.3438, 0.5419, 0.9105], ["N", 0.8455, 0.2331, 0.8354], ["O", 0.6412, 0.8307, 0.7807], ["Hf", 0.4281, 0.2636, 0.7463], ["O", 0.9012, 0.8843, 0.9029], ["Hf", 0.1026, 0.7579, 0.8744], ["O", 0.3315, 0.1562, 0.9618], ["O", 0.6089, 0.3413, 0.7755], ["O", 0.3431, 0.5869, 0.8214], ["O", 0.8479, 0.6725, 0.6551], ["Hf", 0.1265, 0.1501, 0.782], ["Hf", 0.826, 0.1865, 0.7444], ["O", 0.6711, 0.8353, 0.6554], ["O", 0.6657, 0.8196, 0.9629], ["O", 0.9014, 0.4908, 0.793], ["Nd", 0.1751, 0.0218, 0.691], ["O", 0.2965, 0.8265, 0.8993], ["Hf", 0.5623, 0.3495, 0.8831], ["Hf", 0.7737, 0.4833, 0.7456], ["O", 0.9488, 0.9781, 0.7183], ["N", 0.7099, 0.0446, 0.711], ["Hf", 0.8265, 0.9879, 0.6826], ["O", 0.8101, 0.9299, 0.8495], ["Hf", 0.4126, 0.7521, 0.7884], ["Nd", 0.0055, 0.7722, 0.8026], ["Nd", 0.25, 0.2787, 0.9266], ["O", 0.0384, 0.2423, 0.8932], ["Hf", 0.7997, 0.4995, 0.9342], ["Hf", 0.008, 0.8615, 0.9377], ["Hf", 0.8597, 0.2484, 0.8814], ["O", 0.9061, 0.7124, 0.8523], ["Nd", 0.0953, 0.4395, 0.8126], ["N", 0.342, 0.3713, 0.7717], ["Hf", 0.0278, 0.6666, 0.6814], ["N", 0.036, 0.2618, 0.7601], ["O", 0.8425, 0.6768, 0.9628], ["N", 0.9379, 0.9585, 0.7891], ["O", 0.9925, 0.671, 0.9129], ["O", 0.1586, 0.334, 0.6538], ["O", 0.3644, 0.3122, 0.8729], ["N", 0.5091, 0.9925, 0.9585], ["O", 0.0067, 0.5097, 0.6553], ["O", 0.1589, 0.2404, 0.823], ["Hf", 0.232, 0.4267, 0.7442], ["O", 0.3261, 0.1945, 0.6557], ["O", 0.9712, 0.4941, 0.9621], ["O", 0.6736, 0.3517, 0.9632], ["O", 0.1651, 0.3586, 0.9629], ["O", 0.6815, 0.7603, 0.7102], ["O", 0.3746, 0.6702, 0.9642], ["O", 0.3252, 0.6742, 0.6547], ["O", 0.5745, 0.6224, 0.8501], ["O", 0.8628, 0.6191, 0.7094], ["O", 0.5803, 0.2969, 0.838], ["O", 0.791, 0.3836, 0.896], ["Hf", 0.675, 0.9897, 0.9372], ["Nd", 0.4233, 0.4196, 0.8231], ["N", 0.178, 0.8382, 0.9589], ["O", 0.6993, 0.0787, 0.8969], ["N", 0.5173, 0.5128, 0.6569], ["Hf", 0.327, 0.384, 0.6775], ["Hf", 0.736, 0.3103, 0.809], ["Hf", 0.3156, 0.9249, 0.7449], ["O", 0.1335, 0.6151, 0.8543], ["O", 0.5118, 0.0068, 0.6583], ["O", 0.609, 0.7974, 0.9036], ["N", 0.6532, 0.5477, 0.9086], ["Hf", 0.6827, 0.6004, 0.6868], ["O", 0.9954, 0.0027, 0.6551], ["O", 0.2638, 0.8255, 0.7909], ["O", 0.8261, 0.6819, 0.7659], ["Nd", 0.1828, 0.6151, 0.9357], ["Nd", 0.4176, 0.7196, 0.8668], ["Nd", 0.3864, 0.0344, 0.8203], ["N", 0.8133, 0.3417, 0.7235], ["O", 0.0055, 0.0086, 0.9638], ["O", 0.1482, 0.8378, 0.6542]]}, "definitions": "The barrier for holes is the channel's valence edge less the insulator's, and that for electrons is the insulator's conduction edge less the channel's. By our own rule, the glass's valence edge passes over one filled level for every 20 anions, which in oxides usually puts it 0.2 to 0.7 eV under the highest, and with nitrogen can put it further. Its conduction edge passes over up to as many empty levels that are spread over fewer than ten atoms.", "run_times": ["r²SCAN and HSE06 on the channel's crystal in our DFT code (8 atoms): 8 s on 16 vCPUs (Intel Xeon).", "melt, quench and vibrations of the glass with PET-MAD, 6 runs (99 atoms): 1,152 to 2,224 s each on 4 vCPUs (AMD EPYC, Intel Xeon).", "r²SCAN relaxation of the glass in our DFT code, 6 runs (99 atoms): 257 to 959 s each on 16 vCPUs (Intel Xeon).", "levels of the glass in our DFT code, once with HSE06 and twice with dielectric-dependent PBE0, 6 runs (99 atoms): 677 to 1,333 s each on 16 vCPUs (Intel Xeon).", "melt and quench of the insulator on the channel with PET-MAD, 10 runs (270 atoms): 769 to 2,527 s each on 16 vCPUs (AMD EPYC, Intel Xeon).", "r²SCAN relaxation of the stack in our DFT code, 10 runs (366 atoms): 341 to 886 s each on 16 vCPUs (Intel Xeon)."]}